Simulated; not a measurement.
{"material": "amorphous Sr₀.₈Zr₀.₂O₁.₂ on GaN", "family": "amorphous insulators on GaN and silicon carbide", "design": {"channel": "GaN", "host": "Sr", "guest": "Zr", "share": 0.2, "nitrogen": 0}, "what": "one periodic stack of amorphous Sr₀.₈Zr₀.₂O₁.₂ and GaN(0001), with two interfaces", "formula": "Ga120Sr40Zr10H18N120O69", "method": "Quenched from the melt with the learned potential PET-MAD, and partly relaxed in r²SCAN with the channel's inner planes held. The barriers use this stack's line-up, HSE06 edges for the channel, and dielectric-dependent PBE0 edges for the vibrating glass. The channel is two mirrored halves, whose backs are capped with hydrogen and face each other across a gap.", "check_against_measurements": {"summary": "Barriers for holes were compared with 18 photoemission values from three groups, mostly of simple oxides on GaN. A change of insulator within one group's values was 0.63 eV off, against 1.03 eV for predicting no change, but among the metal oxides alone it was hardly better than predicting no change. Barriers for electrons failed the same check (1.6 eV off, no better than no change), and oxynitrides, the interface's own dipole and the other properties are unchecked.", "properties": {"barrier for holes": {"bar": "missed, with an error in a change of 0.63 eV, where 0.5 was allowed and predicting no change gives 1.03", "least_change_taken_as_resolved": "0.65 eV"}}, "failed": {"barrier for electrons": "an error in a change of 1.63 eV, against a bar of 0.50 and 1.60 for predicting no change"}}, "known_limit": "Against 12 measured cases on GaN and SiC, ten of this method's conduction edges were within about 0.8 eV, as often high as low. MgO's was about 3 eV too low, and that of an oxide of Al and Ti 1.5 eV too high. So a change in the barrier for electrons between insulators was no better than predicting none.", "caveats": ["By our own rule, a cell is partly crystallised if its cations' strongest Bragg peak is over half a perfect crystal's. Glassy ones have 0.15 to 0.4 of it, and some lie between.", "The hybrid's gaps of these glasses can miss those of real films by about 2 eV either way. Silica's is 9.9 eV against a measured 8.9 (Afanas'ev and Stesmans, 2000), and MgO's barriers on GaN are 2.3 eV for holes and 0.1 for electrons, against a measured 1.2 and 2.8 (Supardan and colleagues, 2019)."], "quench_ps": 13.8, "partly_crystallised": false, "strongest_bragg_peak_of_the_cations": 0.417, "barriers_ev": {"electrons": 1.348, "holes": 0.292}, "r2scan_gap_at_one_k_point_ev": 1.595, "largest_force_left_ev_angstrom": 0.172, "structure_from_learned_potential": {"lattice_angstrom": [[9.567, 5.524, 0.0], [-9.567, 5.524, 0.0], [0.0, 0.0, 51.95]], "sites_fractional": [["Ga", 0.0064, 0.4967, 0.5426], ["Ga", 0.146, 0.823, 0.5383], ["Ga", 0.0041, 0.0123, 0.5398], ["Ga", 0.1764, 0.3366, 0.5411], ["Ga", 0.3383, 0.6765, 0.543], ["Ga", 0.3275, 0.1548, 0.5414], ["Ga", 0.5001, 0.4979, 0.5317], ["Ga", 0.6725, 0.8317, 0.5413], ["Ga", 0.5016, 0.9993, 0.5422], ["Ga", 0.6726, 0.3476, 0.5432], ["Ga", 0.8588, 0.6765, 0.5405], ["Ga", 0.8347, 0.1706, 0.534], ["N", 0.1674, 0.6656, 0.5283], ["N", 0.3287, 0.989, 0.5284], ["N", 0.173, 0.1713, 0.5271], ["N", 0.337, 0.5088, 0.5275], ["N", 0.5082, 0.836, 0.5285], ["N", 0.497, 0.3268, 0.5283], ["N", 0.6762, 0.6638, 0.5288], ["N", 0.8316, 0.0014, 0.5274], ["N", 0.6676, 0.1752, 0.5292], ["N", 0.8417, 0.5029, 0.5284], ["N", 0.9982, 0.8478, 0.5248], ["N", 0.0075, 0.3321, 0.5275], ["Ga", 0.167, 0.6662, 0.4907], ["Ga", 0.3325, 0.998, 0.4907], ["Ga", 0.1677, 0.1671, 0.4902], ["Ga", 0.331, 0.5014, 0.4896], ["Ga", 0.5006, 0.8334, 0.491], ["Ga", 0.4994, 0.3292, 0.4898], ["Ga", 0.6708, 0.6691, 0.4898], ["Ga", 0.8335, 0.9989, 0.4896], ["Ga", 0.6647, 0.1674, 0.4904], ["Ga", 0.8347, 0.5001, 0.4908], ["Ga", 0.0001, 0.8352, 0.4886], ["Ga", 0.0026, 0.3351, 0.4897], ["N", 0.0, 0.5, 0.4778], ["N", 0.1667, 0.8333, 0.4778], ["N", 0.0, 0.0, 0.4778], ["N", 0.1667, 0.3333, 0.4778], ["N", 0.3333, 0.6667, 0.4778], ["N", 0.3333, 0.1667, 0.4778], ["N", 0.5, 0.5, 0.4778], ["N", 0.6667, 0.8333, 0.4778], ["N", 0.5, 0.0, 0.4778], ["N", 0.6667, 0.3333, 0.4778], ["N", 0.8333, 0.6667, 0.4778], ["N", 0.8333, 0.1667, 0.4778], ["Ga", 0.0, 0.5, 0.4401], ["Ga", 0.1667, 0.8333, 0.4401], ["Ga", 0.0, 0.0, 0.4401], ["Ga", 0.1667, 0.3333, 0.4401], ["Ga", 0.3333, 0.6667, 0.4401], ["Ga", 0.3333, 0.1667, 0.4401], ["Ga", 0.5, 0.5, 0.4401], ["Ga", 0.6667, 0.8333, 0.4401], ["Ga", 0.5, 0.0, 0.4401], ["Ga", 0.6667, 0.3333, 0.4401], ["Ga", 0.8333, 0.6667, 0.4401], ["Ga", 0.8333, 0.1667, 0.4401], ["N", 0.1667, 0.6667, 0.4278], ["N", 0.3333, 1.0, 0.4278], ["N", 0.1667, 0.1667, 0.4278], ["N", 0.3333, 0.5, 0.4278], ["N", 0.5, 0.8333, 0.4278], ["N", 0.5, 0.3333, 0.4278], ["N", 0.6667, 0.6667, 0.4278], ["N", 0.8333, 1.0, 0.4278], ["N", 0.6667, 0.1667, 0.4278], ["N", 0.8333, 0.5, 0.4278], ["N", 0.0, 0.8333, 0.4278], ["N", 1.0, 0.3333, 0.4278], ["Ga", 0.1667, 0.6667, 0.3901], ["Ga", 0.3333, 1.0, 0.3901], ["Ga", 0.1667, 0.1667, 0.3901], ["Ga", 0.3333, 0.5, 0.3901], ["Ga", 0.5, 0.8333, 0.3901], ["Ga", 0.5, 0.3333, 0.3901], ["Ga", 0.6667, 0.6667, 0.3901], ["Ga", 0.8333, 1.0, 0.3901], ["Ga", 0.6667, 0.1667, 0.3901], ["Ga", 0.8333, 0.5, 0.3901], ["Ga", 0.0, 0.8333, 0.3901], ["Ga", 1.0, 0.3333, 0.3901], ["N", 0.0, 0.5, 0.3778], ["N", 0.1667, 0.8333, 0.3778], ["N", 0.0, 0.0, 0.3778], ["N", 0.1667, 0.3333, 0.3778], ["N", 0.3333, 0.6667, 0.3778], ["N", 0.3333, 0.1667, 0.3778], ["N", 0.5, 0.5, 0.3778], ["N", 0.6667, 0.8333, 0.3778], ["N", 0.5, 0.0, 0.3778], ["N", 0.6667, 0.3333, 0.3778], ["N", 0.8333, 0.6667, 0.3778], ["N", 0.8333, 0.1667, 0.3778], ["Ga", 0.0, 0.5, 0.3401], ["Ga", 0.1667, 0.8333, 0.3401], ["Ga", 0.0, 0.0, 0.3401], ["Ga", 0.1667, 0.3333, 0.3401], ["Ga", 0.3333, 0.6667, 0.3401], ["Ga", 0.3333, 0.1667, 0.3401], ["Ga", 0.5, 0.5, 0.3401], ["Ga", 0.6667, 0.8333, 0.3401], ["Ga", 0.5, 0.0, 0.3401], ["Ga", 0.6667, 0.3333, 0.3401], ["Ga", 0.8333, 0.6667, 0.3401], ["Ga", 0.8333, 0.1667, 0.3401], ["N", 0.1667, 0.6667, 0.3278], ["N", 0.3333, 1.0, 0.3278], ["N", 0.1667, 0.1667, 0.3278], ["N", 0.3333, 0.5, 0.3278], ["N", 0.5, 0.8333, 0.3278], ["N", 0.5, 0.3333, 0.3278], ["N", 0.6667, 0.6667, 0.3278], ["N", 0.8333, 1.0, 0.3278], ["N", 0.6667, 0.1667, 0.3278], ["N", 0.8333, 0.5, 0.3278], ["N", 0.0, 0.8333, 0.3278], ["N", 1.0, 0.3333, 0.3278], ["H", 0.3333, 1.0, 0.3082], ["H", 0.1667, 0.1667, 0.3082], ["H", 0.3333, 0.5, 0.3082], ["H", 0.5, 0.8333, 0.3082], ["H", 0.6667, 0.6667, 0.3082], ["H", 0.6667, 0.1667, 0.3082], ["H", 0.8333, 0.5, 0.3082], ["H", 0.0, 0.8333, 0.3082], ["H", 1.0, 0.3333, 0.3082], ["Ga", 0.9999, 0.4977, 0.008], ["Ga", 0.1652, 0.8349, 0.0003], ["Ga", 0.9917, 0.9901, 0.9989], ["Ga", 0.1683, 0.3258, 0.9992], ["Ga", 0.3212, 0.6523, 0.9987], ["Ga", 0.3357, 0.1641, 0.9971], ["Ga", 0.497, 0.5041, 0.9989], ["Ga", 0.6664, 0.8313, 0.0094], ["Ga", 0.5005, 0.9895, 0.9977], ["Ga", 0.6669, 0.3302, 0.9983], ["Ga", 0.8381, 0.663, 0.0001], ["Ga", 0.8315, 0.1675, 0.9973], ["N", 0.1657, 0.6679, 0.0131], ["N", 0.3377, 0.9978, 0.0112], ["N", 0.1634, 0.156, 0.0111], ["N", 0.3293, 0.4943, 0.0129], ["N", 0.4914, 0.8198, 0.0126], ["N", 0.5008, 0.3362, 0.0106], ["N", 0.6707, 0.6641, 0.0127], ["N", 0.8322, 0.003, 0.0128], ["N", 0.6633, 0.161, 0.0112], ["N", 0.8312, 0.4951, 0.0135], ["N", 0.9981, 0.8303, 0.0132], ["N", 0.0011, 0.3295, 0.012], ["Ga", 0.1687, 0.6692, 0.0509], ["Ga", 0.3346, 0.001, 0.049], ["Ga", 0.1672, 0.1649, 0.049], ["Ga", 0.3329, 0.4993, 0.0498], ["Ga", 0.496, 0.8323, 0.0506], ["Ga", 0.4997, 0.3331, 0.0487], ["Ga", 0.6668, 0.6632, 0.0509], ["Ga", 0.8366, 0.0036, 0.0507], ["Ga", 0.6662, 0.1659, 0.0489], ["Ga", 0.8309, 0.4989, 0.051], ["Ga", 0.0, 0.8334, 0.0501], ["Ga", 0.0004, 0.3304, 0.0504], ["N", 0.0, 0.5, 0.0623], ["N", 0.1667, 0.8333, 0.0623], ["N", 0.0, 0.0, 0.0623], ["N", 0.1667, 0.3333, 0.0623], ["N", 0.3333, 0.6667, 0.0623], ["N", 0.3333, 0.1667, 0.0623], ["N", 0.5, 0.5, 0.0623], ["N", 0.6667, 0.8333, 0.0623], ["N", 0.5, 0.0, 0.0623], ["N", 0.6667, 0.3333, 0.0623], ["N", 0.8333, 0.6667, 0.0623], ["N", 0.8333, 0.1667, 0.0623], ["Ga", 0.0, 0.5, 0.1], ["Ga", 0.1667, 0.8333, 0.1], ["Ga", 0.0, 0.0, 0.1], ["Ga", 0.1667, 0.3333, 0.1], ["Ga", 0.3333, 0.6667, 0.1], ["Ga", 0.3333, 0.1667, 0.1], ["Ga", 0.5, 0.5, 0.1], ["Ga", 0.6667, 0.8333, 0.1], ["Ga", 0.5, 0.0, 0.1], ["Ga", 0.6667, 0.3333, 0.1], ["Ga", 0.8333, 0.6667, 0.1], ["Ga", 0.8333, 0.1667, 0.1], ["N", 0.1667, 0.6667, 0.1123], ["N", 0.3333, 1.0, 0.1123], ["N", 0.1667, 0.1667, 0.1123], ["N", 0.3333, 0.5, 0.1123], ["N", 0.5, 0.8333, 0.1123], ["N", 0.5, 0.3333, 0.1123], ["N", 0.6667, 0.6667, 0.1123], ["N", 0.8333, 1.0, 0.1123], ["N", 0.6667, 0.1667, 0.1123], ["N", 0.8333, 0.5, 0.1123], ["N", 0.0, 0.8333, 0.1123], ["N", 1.0, 0.3333, 0.1123], ["Ga", 0.1667, 0.6667, 0.15], ["Ga", 0.3333, 1.0, 0.15], ["Ga", 0.1667, 0.1667, 0.15], ["Ga", 0.3333, 0.5, 0.15], ["Ga", 0.5, 0.8333, 0.15], ["Ga", 0.5, 0.3333, 0.15], ["Ga", 0.6667, 0.6667, 0.15], ["Ga", 0.8333, 1.0, 0.15], ["Ga", 0.6667, 0.1667, 0.15], ["Ga", 0.8333, 0.5, 0.15], ["Ga", 0.0, 0.8333, 0.15], ["Ga", 1.0, 0.3333, 0.15], ["N", 0.0, 0.5, 0.1623], ["N", 0.1667, 0.8333, 0.1623], ["N", 0.0, 0.0, 0.1623], ["N", 0.1667, 0.3333, 0.1623], ["N", 0.3333, 0.6667, 0.1623], ["N", 0.3333, 0.1667, 0.1623], ["N", 0.5, 0.5, 0.1623], ["N", 0.6667, 0.8333, 0.1623], ["N", 0.5, 0.0, 0.1623], ["N", 0.6667, 0.3333, 0.1623], ["N", 0.8333, 0.6667, 0.1623], ["N", 0.8333, 0.1667, 0.1623], ["Ga", 0.0, 0.5, 0.2], ["Ga", 0.1667, 0.8333, 0.2], ["Ga", 0.0, 0.0, 0.2], ["Ga", 0.1667, 0.3333, 0.2], ["Ga", 0.3333, 0.6667, 0.2], ["Ga", 0.3333, 0.1667, 0.2], ["Ga", 0.5, 0.5, 0.2], ["Ga", 0.6667, 0.8333, 0.2], ["Ga", 0.5, 0.0, 0.2], ["Ga", 0.6667, 0.3333, 0.2], ["Ga", 0.8333, 0.6667, 0.2], ["Ga", 0.8333, 0.1667, 0.2], ["N", 0.1667, 0.6667, 0.2123], ["N", 0.3333, 1.0, 0.2123], ["N", 0.1667, 0.1667, 0.2123], ["N", 0.3333, 0.5, 0.2123], ["N", 0.5, 0.8333, 0.2123], ["N", 0.5, 0.3333, 0.2123], ["N", 0.6667, 0.6667, 0.2123], ["N", 0.8333, 1.0, 0.2123], ["N", 0.6667, 0.1667, 0.2123], ["N", 0.8333, 0.5, 0.2123], ["N", 0.0, 0.8333, 0.2123], ["N", 1.0, 0.3333, 0.2123], ["H", 0.3333, 1.0, 0.2319], ["H", 0.1667, 0.1667, 0.2319], ["H", 0.3333, 0.5, 0.2319], ["H", 0.5, 0.8333, 0.2319], ["H", 0.6667, 0.6667, 0.2319], ["H", 0.6667, 0.1667, 0.2319], ["H", 0.8333, 0.5, 0.2319], ["H", 0.0, 0.8333, 0.2319], ["H", 1.0, 0.3333, 0.2319], ["Zr", 0.2999, 0.4842, 0.9393], ["Sr", 0.3104, 0.817, 0.9372], ["O", 0.0514, 0.4108, 0.7886], ["O", 0.9252, 0.8351, 0.6798], ["O", 0.475, 0.6423, 0.6293], ["O", 0.075, 0.4879, 0.8563], ["Zr", 0.2069, 0.0123, 0.7711], ["O", 0.8527, 0.6454, 0.9653], ["O", 0.2656, 0.2229, 0.7801], ["O", 0.4129, 0.6709, 0.9184], ["O", 0.2041, 0.7703, 0.695], ["O", 0.917, 0.8252, 0.8667], ["Sr", 0.9163, 0.2508, 0.8753], ["Sr", 0.9615, 0.4681, 0.9377], ["Sr", 0.0007, 0.145, 0.937], ["O", 0.1135, 0.0032, 0.9226], ["O", 0.4254, 0.0602, 0.9163], ["Zr", 0.4139, 0.5788, 0.7169], ["Sr", 0.3812, 0.9075, 0.7267], ["Sr", 0.2305, 0.2155, 0.721], ["O", 0.8074, 0.0135, 0.8979], ["Sr", 0.0066, 0.7848, 0.7218], ["O", 0.3478, 0.8898, 0.8615], ["Sr", 0.0326, 0.1923, 0.7762], ["O", 0.601, 0.71, 0.6981], ["O", 0.1248, 0.3964, 0.9176], ["Sr", 0.5617, 0.8628, 0.6043], ["Sr", 0.7181, 0.959, 0.7061], ["Sr", 0.3971, 0.7827, 0.6628], ["O", 0.0514, 0.9961, 0.7511], ["Sr", 0.8614, 0.3318, 0.7524], ["O", 0.309, 0.1652, 0.8823], ["Sr", 0.8852, 0.6487, 0.7856], ["Zr", 0.3175, 0.1546, 0.9247], ["O", 0.817, 0.0875, 0.7464], ["O", 0.1492, 0.9593, 0.8103], ["O", 0.7908, 0.5382, 0.827], ["Zr", 0.1975, 0.1894, 0.5996], ["O", 0.0564, 0.216, 0.8262], ["Sr", 0.196, 0.5045, 0.6061], ["O", 0.7258, 0.3834, 0.7817], ["O", 0.3582, 0.164, 0.9625], ["O", 0.544, 0.997, 0.6914], ["O", 0.007, 0.7401, 0.568], ["Sr", 0.2493, 0.861, 0.5967], ["O", 0.3926, 0.3053, 0.614], ["O", 0.7982, 0.9325, 0.628], ["O", 0.2333, 0.3482, 0.5745], ["O", 0.1246, 0.6671, 0.6283], ["O", 0.1343, 0.2699, 0.6281], ["Sr", 0.3639, 0.3961, 0.6552], ["Sr", 0.6418, 0.491, 0.9405], ["O", 0.2837, 0.6496, 0.8137], ["Sr", 0.297, 0.215, 0.8265], ["O", 0.5958, 0.4241, 0.666], ["O", 0.7683, 0.7902, 0.8022], ["Sr", 0.6041, 0.6044, 0.8286], ["Sr", 0.5185, 0.1372, 0.8723], ["Zr", 0.6679, 0.3237, 0.8199], ["O", 0.7452, 0.25, 0.8458], ["Zr", 0.1482, 0.443, 0.8247], ["Sr", 0.5, 0.3166, 0.7635], ["Sr", 0.5499, 0.5372, 0.5954], ["O", 0.3484, 0.6964, 0.5776], ["Sr", 0.3466, 0.6771, 0.8697], ["O", 0.5043, 0.5653, 0.9653], ["Sr", 0.7136, 0.8301, 0.7611], ["O", 0.3273, 0.455, 0.8395], ["Sr", 0.6517, 0.1572, 0.9384], ["Sr", 0.0171, 0.067, 0.6563], ["O", 0.0831, 0.9779, 0.619], ["Sr", 0.332, 0.8912, 0.8161], ["Sr", 0.6996, 0.6942, 0.6552], ["O", 0.4025, 0.9814, 0.6345], ["O", 0.2609, 0.6117, 0.9649], ["Sr", 0.234, 0.6158, 0.7676], ["O", 0.8482, 0.1812, 0.9627], ["O", 0.3966, 0.3708, 0.923], ["O", 0.2458, 0.1531, 0.6781], ["O", 0.46, 0.4279, 0.7257], ["O", 0.6696, 0.3961, 0.5769], ["O", 0.0099, 0.458, 0.5759], ["Sr", 0.6993, 0.5336, 0.7081], ["O", 0.1888, 0.8169, 0.7644], ["O", 0.2012, 0.4513, 0.7317], ["Sr", 0.4196, 0.4149, 0.8779], ["O", 0.7917, 0.6789, 0.6124], ["O", 0.7013, 0.3488, 0.9641], ["O", 0.3553, 0.1003, 0.7422], ["O", 0.519, 0.9444, 0.9642], ["O", 0.5389, 0.3551, 0.8455], ["O", 0.7926, 0.6823, 0.7467], ["Sr", 0.9472, 0.9548, 0.8275], ["Sr", 0.9027, 0.5481, 0.6023], ["O", 0.3142, 0.5512, 0.6831], ["O", 0.1862, 0.3199, 0.9646], ["Zr", 0.8832, 0.878, 0.6008], ["O", 0.704, 0.8131, 0.5755], ["O", 0.5928, 0.6954, 0.87], ["O", 0.1459, 0.8328, 0.9654], ["O", 0.0466, 0.7096, 0.9157], ["O", 0.8996, 0.4999, 0.7203], ["O", 0.3019, 0.1064, 0.5756], ["Zr", 0.7696, 0.8232, 0.8883], ["Sr", 0.4731, 0.1595, 0.6711], ["O", 0.4586, 0.7387, 0.7429], ["Sr", 0.6185, 0.8003, 0.9477], ["Sr", 0.886, 0.5344, 0.8684], ["Sr", 0.0896, 0.5209, 0.6957], ["O", 0.0036, 0.0431, 0.5745], ["O", 0.4771, 0.1552, 0.8073], ["Zr", 0.9872, 0.8101, 0.9426], ["Sr", 0.5151, 0.1881, 0.6022], ["Sr", 0.1294, 0.8465, 0.6567], ["O", 0.5135, 0.0091, 0.5767], ["Sr", 0.1572, 0.907, 0.8815], ["O", 0.9343, 0.9407, 0.9653], ["O", 0.7944, 0.3488, 0.9039], ["O", 0.7771, 0.7399, 0.9216]]}, "structure_after_r2scan": {"lattice_angstrom": [[9.567, 5.524, 0.0], [-9.567, 5.524, 0.0], [0.0, 0.0, 51.95]], "sites_fractional": [["Ga", 0.0055, 0.4964, 0.5428], ["Ga", 0.1455, 0.823, 0.5386], ["Ga", 0.0035, 0.0118, 0.54], ["Ga", 0.1768, 0.3361, 0.5415], ["Ga", 0.3371, 0.6767, 0.543], ["Ga", 0.3266, 0.1542, 0.5413], ["Ga", 0.5004, 0.4977, 0.5322], ["Ga", 0.6716, 0.8323, 0.5415], ["Ga", 0.502, 0.9993, 0.5416], ["Ga", 0.673, 0.3485, 0.5427], ["Ga", 0.8579, 0.6764, 0.5406], ["Ga", 0.8354, 0.1712, 0.5347], ["N", 0.1663, 0.6657, 0.5283], ["N", 0.3281, 0.9887, 0.5284], ["N", 0.1723, 0.171, 0.5272], ["N", 0.3373, 0.5087, 0.5278], ["N", 0.5074, 0.8353, 0.5283], ["N", 0.4964, 0.3265, 0.5281], ["N", 0.6759, 0.6644, 0.5289], ["N", 0.8316, 0.0018, 0.5275], ["N", 0.6686, 0.1759, 0.5289], ["N", 0.8421, 0.5039, 0.5281], ["N", 0.9982, 0.8476, 0.5249], ["N", 0.0081, 0.3324, 0.5277], ["Ga", 0.1667, 0.6662, 0.4909], ["Ga", 0.3322, 0.9978, 0.4908], ["Ga", 0.1675, 0.1671, 0.4904], ["Ga", 0.3311, 0.5015, 0.4899], ["Ga", 0.5004, 0.8333, 0.4911], ["Ga", 0.4992, 0.3292, 0.49], ["Ga", 0.6708, 0.6691, 0.4901], ["Ga", 0.8334, 0.9991, 0.4898], ["Ga", 0.6652, 0.1677, 0.4905], ["Ga", 0.8349, 0.5004, 0.4909], ["Ga", 0.0001, 0.8354, 0.4888], ["Ga", 0.0027, 0.3351, 0.49], ["N", 0.0, 0.5, 0.4778], ["N", 0.1667, 0.8333, 0.4778], ["N", 0.0, 0.0, 0.4778], ["N", 0.1667, 0.3333, 0.4778], ["N", 0.3333, 0.6667, 0.4778], ["N", 0.3333, 0.1667, 0.4778], ["N", 0.5, 0.5, 0.4778], ["N", 0.6667, 0.8333, 0.4778], ["N", 0.5, 0.0, 0.4778], ["N", 0.6667, 0.3333, 0.4778], ["N", 0.8333, 0.6667, 0.4778], ["N", 0.8333, 0.1667, 0.4778], ["Ga", 0.0, 0.5, 0.4401], ["Ga", 0.1667, 0.8333, 0.4401], ["Ga", 0.0, 0.0, 0.4401], ["Ga", 0.1667, 0.3333, 0.4401], ["Ga", 0.3333, 0.6667, 0.4401], ["Ga", 0.3333, 0.1667, 0.4401], ["Ga", 0.5, 0.5, 0.4401], ["Ga", 0.6667, 0.8333, 0.4401], ["Ga", 0.5, 0.0, 0.4401], ["Ga", 0.6667, 0.3333, 0.4401], ["Ga", 0.8333, 0.6667, 0.4401], ["Ga", 0.8333, 0.1667, 0.4401], ["N", 0.1667, 0.6667, 0.4278], ["N", 0.3333, 1.0, 0.4278], ["N", 0.1667, 0.1667, 0.4278], ["N", 0.3333, 0.5, 0.4278], ["N", 0.5, 0.8333, 0.4278], ["N", 0.5, 0.3333, 0.4278], ["N", 0.6667, 0.6667, 0.4278], ["N", 0.8333, 1.0, 0.4278], ["N", 0.6667, 0.1667, 0.4278], ["N", 0.8333, 0.5, 0.4278], ["N", 0.0, 0.8333, 0.4278], ["N", 1.0, 0.3333, 0.4278], ["Ga", 0.1667, 0.6667, 0.3901], ["Ga", 0.3333, 1.0, 0.3901], ["Ga", 0.1667, 0.1667, 0.3901], ["Ga", 0.3333, 0.5, 0.3901], ["Ga", 0.5, 0.8333, 0.3901], ["Ga", 0.5, 0.3333, 0.3901], ["Ga", 0.6667, 0.6667, 0.3901], ["Ga", 0.8333, 1.0, 0.3901], ["Ga", 0.6667, 0.1667, 0.3901], ["Ga", 0.8333, 0.5, 0.3901], ["Ga", 0.0, 0.8333, 0.3901], ["Ga", 1.0, 0.3333, 0.3901], ["N", 0.0, 0.5, 0.3778], ["N", 0.1667, 0.8333, 0.3778], ["N", 0.0, 0.0, 0.3778], ["N", 0.1667, 0.3333, 0.3778], ["N", 0.3333, 0.6667, 0.3778], ["N", 0.3333, 0.1667, 0.3778], ["N", 0.5, 0.5, 0.3778], ["N", 0.6667, 0.8333, 0.3778], ["N", 0.5, 0.0, 0.3778], ["N", 0.6667, 0.3333, 0.3778], ["N", 0.8333, 0.6667, 0.3778], ["N", 0.8333, 0.1667, 0.3778], ["Ga", 0.0, 0.5, 0.3401], ["Ga", 0.1667, 0.8333, 0.3401], ["Ga", 0.0, 0.0, 0.3401], ["Ga", 0.1667, 0.3333, 0.3401], ["Ga", 0.3333, 0.6667, 0.3401], ["Ga", 0.3333, 0.1667, 0.3401], ["Ga", 0.5, 0.5, 0.3401], ["Ga", 0.6667, 0.8333, 0.3401], ["Ga", 0.5, 0.0, 0.3401], ["Ga", 0.6667, 0.3333, 0.3401], ["Ga", 0.8333, 0.6667, 0.3401], ["Ga", 0.8333, 0.1667, 0.3401], ["N", 0.1667, 0.6667, 0.3278], ["N", 0.3333, 1.0, 0.3278], ["N", 0.1667, 0.1667, 0.3278], ["N", 0.3333, 0.5, 0.3278], ["N", 0.5, 0.8333, 0.3278], ["N", 0.5, 0.3333, 0.3278], ["N", 0.6667, 0.6667, 0.3278], ["N", 0.8333, 1.0, 0.3278], ["N", 0.6667, 0.1667, 0.3278], ["N", 0.8333, 0.5, 0.3278], ["N", 0.0, 0.8333, 0.3278], ["N", 1.0, 0.3333, 0.3278], ["H", 0.3333, 1.0, 0.3082], ["H", 0.1667, 0.1667, 0.3082], ["H", 0.3333, 0.5, 0.3082], ["H", 0.5, 0.8333, 0.3082], ["H", 0.6667, 0.6667, 0.3082], ["H", 0.6667, 0.1667, 0.3082], ["H", 0.8333, 0.5, 0.3082], ["H", 0.0, 0.8333, 0.3082], ["H", 1.0, 0.3333, 0.3082], ["Ga", 0.0001, 0.4997, 0.0079], ["Ga", 0.1633, 0.836, 0.9996], ["Ga", 0.9893, 0.9915, 0.9987], ["Ga", 0.1678, 0.3288, 0.9993], ["Ga", 0.3203, 0.6549, 0.9985], ["Ga", 0.3325, 0.1648, 0.9974], ["Ga", 0.4967, 0.5059, 0.9985], ["Ga", 0.6658, 0.8323, 0.0091], ["Ga", 0.5009, 0.9934, 0.9976], ["Ga", 0.6642, 0.3309, 0.9976], ["Ga", 0.8366, 0.6644, 0.9997], ["Ga", 0.832, 0.1721, 0.9977], ["N", 0.1652, 0.6703, 0.0132], ["N", 0.336, 0.9986, 0.0111], ["N", 0.161, 0.1578, 0.0112], ["N", 0.3297, 0.4971, 0.0128], ["N", 0.4915, 0.8223, 0.0124], ["N", 0.4987, 0.3371, 0.0106], ["N", 0.6699, 0.6653, 0.0128], ["N", 0.8306, 0.005, 0.0128], ["N", 0.663, 0.1638, 0.0114], ["N", 0.8304, 0.4961, 0.0131], ["N", 0.9968, 0.8318, 0.013], ["N", 0.0019, 0.3324, 0.0127], ["Ga", 0.1687, 0.6697, 0.0507], ["Ga", 0.3343, 0.0008, 0.0488], ["Ga", 0.1667, 0.1651, 0.0489], ["Ga", 0.333, 0.4996, 0.0496], ["Ga", 0.4958, 0.8324, 0.0503], ["Ga", 0.4993, 0.3334, 0.0485], ["Ga", 0.6668, 0.6633, 0.0506], ["Ga", 0.8364, 0.0039, 0.0505], ["Ga", 0.6659, 0.1663, 0.0488], ["Ga", 0.8304, 0.4989, 0.0506], ["Ga", 1.0, 0.8336, 0.0498], ["Ga", 0.0006, 0.3309, 0.0504], ["N", 0.0, 0.5, 0.0623], ["N", 0.1667, 0.8333, 0.0623], ["N", 0.0, 0.0, 0.0623], ["N", 0.1667, 0.3333, 0.0623], ["N", 0.3333, 0.6667, 0.0623], ["N", 0.3333, 0.1667, 0.0623], ["N", 0.5, 0.5, 0.0623], ["N", 0.6667, 0.8333, 0.0623], ["N", 0.5, 0.0, 0.0623], ["N", 0.6667, 0.3333, 0.0623], ["N", 0.8333, 0.6667, 0.0623], ["N", 0.8333, 0.1667, 0.0623], ["Ga", 0.0, 0.5, 0.1], ["Ga", 0.1667, 0.8333, 0.1], ["Ga", 0.0, 0.0, 0.1], ["Ga", 0.1667, 0.3333, 0.1], ["Ga", 0.3333, 0.6667, 0.1], ["Ga", 0.3333, 0.1667, 0.1], ["Ga", 0.5, 0.5, 0.1], ["Ga", 0.6667, 0.8333, 0.1], ["Ga", 0.5, 0.0, 0.1], ["Ga", 0.6667, 0.3333, 0.1], ["Ga", 0.8333, 0.6667, 0.1], ["Ga", 0.8333, 0.1667, 0.1], ["N", 0.1667, 0.6667, 0.1123], ["N", 0.3333, 1.0, 0.1123], ["N", 0.1667, 0.1667, 0.1123], ["N", 0.3333, 0.5, 0.1123], ["N", 0.5, 0.8333, 0.1123], ["N", 0.5, 0.3333, 0.1123], ["N", 0.6667, 0.6667, 0.1123], ["N", 0.8333, 1.0, 0.1123], ["N", 0.6667, 0.1667, 0.1123], ["N", 0.8333, 0.5, 0.1123], ["N", 0.0, 0.8333, 0.1123], ["N", 1.0, 0.3333, 0.1123], ["Ga", 0.1667, 0.6667, 0.15], ["Ga", 0.3333, 1.0, 0.15], ["Ga", 0.1667, 0.1667, 0.15], ["Ga", 0.3333, 0.5, 0.15], ["Ga", 0.5, 0.8333, 0.15], ["Ga", 0.5, 0.3333, 0.15], ["Ga", 0.6667, 0.6667, 0.15], ["Ga", 0.8333, 1.0, 0.15], ["Ga", 0.6667, 0.1667, 0.15], ["Ga", 0.8333, 0.5, 0.15], ["Ga", 0.0, 0.8333, 0.15], ["Ga", 1.0, 0.3333, 0.15], ["N", 0.0, 0.5, 0.1623], ["N", 0.1667, 0.8333, 0.1623], ["N", 0.0, 0.0, 0.1623], ["N", 0.1667, 0.3333, 0.1623], ["N", 0.3333, 0.6667, 0.1623], ["N", 0.3333, 0.1667, 0.1623], ["N", 0.5, 0.5, 0.1623], ["N", 0.6667, 0.8333, 0.1623], ["N", 0.5, 0.0, 0.1623], ["N", 0.6667, 0.3333, 0.1623], ["N", 0.8333, 0.6667, 0.1623], ["N", 0.8333, 0.1667, 0.1623], ["Ga", 0.0, 0.5, 0.2], ["Ga", 0.1667, 0.8333, 0.2], ["Ga", 0.0, 0.0, 0.2], ["Ga", 0.1667, 0.3333, 0.2], ["Ga", 0.3333, 0.6667, 0.2], ["Ga", 0.3333, 0.1667, 0.2], ["Ga", 0.5, 0.5, 0.2], ["Ga", 0.6667, 0.8333, 0.2], ["Ga", 0.5, 0.0, 0.2], ["Ga", 0.6667, 0.3333, 0.2], ["Ga", 0.8333, 0.6667, 0.2], ["Ga", 0.8333, 0.1667, 0.2], ["N", 0.1667, 0.6667, 0.2123], ["N", 0.3333, 1.0, 0.2123], ["N", 0.1667, 0.1667, 0.2123], ["N", 0.3333, 0.5, 0.2123], ["N", 0.5, 0.8333, 0.2123], ["N", 0.5, 0.3333, 0.2123], ["N", 0.6667, 0.6667, 0.2123], ["N", 0.8333, 1.0, 0.2123], ["N", 0.6667, 0.1667, 0.2123], ["N", 0.8333, 0.5, 0.2123], ["N", 0.0, 0.8333, 0.2123], ["N", 1.0, 0.3333, 0.2123], ["H", 0.3333, 1.0, 0.2319], ["H", 0.1667, 0.1667, 0.2319], ["H", 0.3333, 0.5, 0.2319], ["H", 0.5, 0.8333, 0.2319], ["H", 0.6667, 0.6667, 0.2319], ["H", 0.6667, 0.1667, 0.2319], ["H", 0.8333, 0.5, 0.2319], ["H", 0.0, 0.8333, 0.2319], ["H", 1.0, 0.3333, 0.2319], ["Zr", 0.3077, 0.494, 0.94], ["Sr", 0.3136, 0.8301, 0.9367], ["O", 0.0232, 0.4074, 0.7879], ["O", 0.9141, 0.8331, 0.68], ["O", 0.463, 0.6334, 0.6294], ["O", 0.0635, 0.4975, 0.8573], ["Zr", 0.1926, 0.0258, 0.7705], ["O", 0.8469, 0.6482, 0.9649], ["O", 0.2511, 0.2326, 0.7815], ["O", 0.4147, 0.6805, 0.9198], ["O", 0.1853, 0.7609, 0.6966], ["O", 0.9021, 0.9014, 0.8667], ["Sr", 0.9138, 0.2607, 0.8759], ["Sr", 0.9708, 0.4775, 0.9405], ["Sr", 0.0001, 0.153, 0.9376], ["O", 0.1095, 0.0084, 0.9237], ["O", 0.429, 0.0749, 0.9162], ["Zr", 0.3908, 0.5759, 0.7164], ["Sr", 0.3669, 0.9146, 0.727], ["Sr", 0.2472, 0.2075, 0.7165], ["O", 0.7634, 0.0146, 0.9079], ["Sr", 0.9902, 0.7905, 0.7235], ["O", 0.3065, 0.8841, 0.8629], ["Sr", 0.0497, 0.2376, 0.7629], ["O", 0.5619, 0.7125, 0.694], ["O", 0.1424, 0.404, 0.9157], ["Sr", 0.5533, 0.8636, 0.6054], ["Sr", 0.6976, 0.9575, 0.7057], ["Sr", 0.383, 0.7659, 0.664], ["O", 0.0622, 0.0249, 0.7451], ["Sr", 0.811, 0.3204, 0.7587], ["O", 0.2883, 0.1681, 0.8831], ["Sr", 0.8586, 0.6622, 0.7889], ["Zr", 0.3159, 0.161, 0.925], ["O", 0.7953, 0.0904, 0.7457], ["O", 0.1198, 0.9668, 0.8083], ["O", 0.7805, 0.5599, 0.8318], ["Zr", 0.1953, 0.1862, 0.5998], ["O", 0.0401, 0.235, 0.8322], ["Sr", 0.1912, 0.5039, 0.6065], ["O", 0.6899, 0.3971, 0.7867], ["O", 0.3398, 0.1586, 0.9629], ["O", 0.5241, 0.9955, 0.6907], ["O", 0.0046, 0.7396, 0.5681], ["Sr", 0.2442, 0.8599, 0.5973], ["O", 0.3906, 0.2992, 0.6145], ["O", 0.7946, 0.935, 0.6281], ["O", 0.2331, 0.3479, 0.5748], ["O", 0.1208, 0.6693, 0.6283], ["O", 0.1306, 0.2668, 0.6279], ["Sr", 0.3606, 0.3966, 0.6548], ["Sr", 0.6456, 0.4962, 0.9384], ["O", 0.2479, 0.6563, 0.8115], ["Sr", 0.2735, 0.2245, 0.8281], ["O", 0.5929, 0.4283, 0.6666], ["O", 0.7386, 0.7913, 0.802], ["Sr", 0.5821, 0.6188, 0.8316], ["Sr", 0.4842, 0.1292, 0.8701], ["Zr", 0.6474, 0.3457, 0.8255], ["O", 0.7343, 0.2805, 0.8512], ["Zr", 0.1259, 0.4505, 0.8246], ["Sr", 0.4808, 0.3491, 0.7655], ["Sr", 0.5448, 0.5356, 0.5957], ["O", 0.3415, 0.697, 0.5775], ["Sr", 0.3185, 0.6805, 0.8713], ["O", 0.5065, 0.57, 0.9652], ["Sr", 0.6832, 0.8356, 0.7618], ["O", 0.3114, 0.4739, 0.8381], ["Sr", 0.662, 0.1601, 0.9358], ["Sr", 0.0109, 0.0659, 0.656], ["O", 0.0784, 0.9762, 0.619], ["Sr", 0.2976, 0.8928, 0.8177], ["Sr", 0.6925, 0.6941, 0.6555], ["O", 0.4145, 0.9757, 0.6321], ["O", 0.2579, 0.6176, 0.965], ["Sr", 0.199, 0.6209, 0.7668], ["O", 0.8581, 0.2031, 0.9637], ["O", 0.4005, 0.3772, 0.9236], ["O", 0.2447, 0.13, 0.6749], ["O", 0.4502, 0.4353, 0.7245], ["O", 0.6683, 0.3997, 0.5761], ["O", 0.0031, 0.4557, 0.5761], ["Sr", 0.6889, 0.532, 0.7091], ["O", 0.167, 0.8302, 0.7623], ["O", 0.1851, 0.442, 0.7335], ["Sr", 0.3706, 0.413, 0.8793], ["O", 0.7863, 0.6806, 0.6125], ["O", 0.6898, 0.3467, 0.9634], ["O", 0.3644, 0.1198, 0.7459], ["O", 0.5206, 0.9528, 0.9642], ["O", 0.5146, 0.38, 0.848], ["O", 0.7718, 0.6953, 0.7464], ["Sr", 0.9202, 0.9832, 0.824], ["Sr", 0.8995, 0.5508, 0.6027], ["O", 0.2786, 0.5257, 0.6834], ["O", 0.1843, 0.3291, 0.9648], ["Zr", 0.8779, 0.8792, 0.601], ["O", 0.6999, 0.814, 0.5757], ["O", 0.5722, 0.7247, 0.8704], ["O", 0.1386, 0.8275, 0.9649], ["O", 0.0335, 0.7149, 0.9145], ["O", 0.8768, 0.4912, 0.7249], ["O", 0.3001, 0.1053, 0.5754], ["Zr", 0.7449, 0.8455, 0.8898], ["Sr", 0.476, 0.1554, 0.6666], ["O", 0.4323, 0.736, 0.7417], ["Sr", 0.6271, 0.8156, 0.9479], ["Sr", 0.8772, 0.5352, 0.8726], ["Sr", 0.0634, 0.5108, 0.6993], ["O", 0.0023, 0.0428, 0.5745], ["O", 0.4613, 0.1526, 0.8193], ["Zr", 0.981, 0.8139, 0.942], ["Sr", 0.5172, 0.188, 0.6005], ["Sr", 0.1221, 0.8466, 0.6585], ["O", 0.5182, 0.0109, 0.5758], ["Sr", 0.1215, 0.917, 0.881], ["O", 0.9249, 0.9427, 0.9654], ["O", 0.8145, 0.3647, 0.9073], ["O", 0.7775, 0.749, 0.9196]]}, "definitions": "The barrier for holes is the channel's valence edge less the insulator's, and that for electrons is the insulator's conduction edge less the channel's. By our own rule, the glass's valence edge passes over one filled level for every 20 anions, which in oxides usually puts it 0.2 to 0.7 eV under the highest, and with nitrogen can put it further. Its conduction edge passes over up to as many empty levels that are spread over fewer than ten atoms.", "run_times": ["r²SCAN and HSE06 on the channel's crystal (4 atoms): 11 s on 16 vCPUs (Intel Xeon).", "melt, quench and vibrations of the glass with PET-MAD, 6 runs (99 atoms): 1,773 to 1,857 s each on 4 vCPUs (AMD EPYC).", "r²SCAN relaxation of the glass in the DFT code, 6 runs (99 atoms): 308 to 1,218 s each on 16 vCPUs (AMD EPYC, Intel Xeon).", "levels of the glass in the DFT code, once with HSE06 and twice with dielectric-dependent PBE0, 6 runs (99 atoms): 259 to 737 s each on 16 vCPUs (AMD EPYC, Intel Xeon).", "melt and quench of the insulator on the channel with PET-MAD, 10 runs (287 atoms): 1,394 to 1,712 s each on 16 vCPUs (AMD EPYC).", "r²SCAN relaxation of the stack in the DFT code, 10 runs (377 atoms): 481 to 1,239 s each on 16 vCPUs (AMD EPYC, Intel Xeon)."]}